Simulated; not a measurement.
{"material": "HfO2 with Y on 6.25% of the cation sites and compensating vacancies on 1.56% of the O sites, as a (111) film at -1% biaxial strain", "series": ["Fluorite oxides with 2 Y on cation sites and 1 anion vacancy, in a cell of 32 formula units, as a (111) film at -1% strain: the host changes", "HfO2 with 2 X on cation sites and 1 anion vacancy, in a cell of 32 formula units, as a (111) film at -1% strain: the element X changes", "HfO2 with 2 Y on cation sites and 1 anion vacancy, in a cell of 32 formula units, as a (111) film: the strain changes"], "method": "Plane-wave PAW DFT in our DFT code, with static nuclei, in a neutral periodic cell of 32 formula units, Hf30Y2O63. Structures were searched with the learned potential PET-MAD, which also proposed the steps, and relaxed on r²SCAN+rVV10's forces at the k-point (¼, ¼, ¼). Values in r²SCAN, PBEsol and LDA are each relaxed again in that functional, on its own lattice, and HSE06's are single points on the r²SCAN+rVV10 structures. Energies, gaps and charges are taken on four k-points that include Γ, after a search for lower electronic states, which also tries spin in the main method, and in the others if the gap is narrow. A gap is between the last filled and the first empty level there, a defect's included. The smooth cutoff is centred at 570 eV, or 510 eV in HSE06. The film is a bulk cell with no surfaces, whose plane is held at this strain from the same composition's stress-free polar phase (positive is tensile). It can stretch and shear out of that plane. The polar phase's long axis is a, its polar and spacer layers alternate along b, and its polar axis is c. Space groups are those of the pure oxides. The starting state was tested for a plateau by relaxing its atoms further, towards 0.001 eV/Å, and then its cell if they moved, and any fall of over 0.5 meV per formula unit was kept. The reversed states and any minimum on a route weren't tested so. The cations are in one fixed quasi-random arrangement. Coordinations are Hoppe's effective ones, with their weighted bond lengths. The dopants' and vacancies' sites aren't searched again in the reversed state, so it can differ in energy. Uniform reversal is a climbing elastic band on which the rows of anions along c are held in step, as is the ions' net shift along a and b. The atoms are otherwise free. A barrier is its top over the starting state. That top wasn't tested for a second unstable direction, so a lower way may lie beside it. The polarisation is half the charge that a reversal moves along c, by Berry phases. Those phases, and the images' and the reversed state's energies, are at (¼, ¼, ¼). The steepest slope is the field along c at which the band's own path would run downhill throughout. Nothing is relaxed in a field, so it only estimates the intrinsic coercive field. Real films switch by nuclei and moving walls, at lower fields. The free path holds no atoms, and its barrier depends on the cell's size. It was searched with PET-MAD, on which its way between the saddles rests. The other methods have only the saddle that is highest in the main one.", "known_errors": ["The checks against measurements give mean differences, for r²SCAN+rVV10 unless another method is named. Our marks were set beforehand. A value's is in brackets, and changes between compositions or stresses have to be within 50% of their size, with 80% going the right way.", "The polarisation by the tetragonal route, against spontaneous ones inferred from Y-doped HfO2 films: 12% off on 3 values (mark 20%). This met our marks.", "That polarisation, against √3 times the remanent one of (111) HfO2 films with Ce, Y or Zr: 2.1 times as large on 5 values (mark 20%); the changes are 46% off; 2 of 2 go the right way. This missed our marks. A remanent value counts only the part of a film that is polar and switches.", "The steepest slope of a uniform reversal's energy against its polarisation, on the route where it's least, against the coercive fields along c of (111) HfO2 films with Ce, Y or Zr: 7.7 times as large on 5 values (mark 50%). This missed our marks. Films switch by nuclei and moving walls.", "Barriers have no measured values. Other dopants weren't checked, nor the effects of vacancies or strain.", "VASP's r²SCAN+rVV10 differs by 4% on 22 barriers (of 74 meV per formula unit on average).", "In undoped crystals, on 24 barriers (of 106 meV per formula unit on average), the differences from the RPA are 5% for r²SCAN+rVV10, 7% for r²SCAN, 5% for PBEsol, 9% for LDA and 12% for HSE06.", "The free path is searched twice, the second time harder, and the lower sound one is kept. ", "Our DFT code warns that the Berry phases' mesh is coarse, but 2×2×4 k-points changed 15 polarisations by 0.3% at most.", "Another quasi-random arrangement of the dopants changed 48 uniform barriers by 11% on average, and 37 meV per formula unit at most."], "starting_state": {"r²SCAN+rVV10": {"a_b_c_A": [5.217, 5.017, 5.065], "angles_deg": [89.1, 89.3, 89.4], "volume_per_cation_site_A3": 33.13, "by_element": {"Y": {"coordination": 6.4, "bond_A": 2.246, "bader_charge_e": 2.23}, "Hf": {"coordination": 6.7, "bond_A": 2.123, "bader_charge_e": 2.73}, "O": {"coordination": 3.4, "bond_A": 2.127, "bader_charge_e": -1.37}}, "mean_anion_shifts_from_fluorite_A": {"tetragonal_along_a": 0.338, "polar_along_c": 0.277, "antipolar_along_c": 0.276}, "mean_stress_in_the_plane_GPa": -3.7}, "gap_eV": {"r²SCAN+rVV10": 3.8, "HSE06": 4.91}}, "uniform_reversal": {"by the tetragonal structure": {"motion": "The threefold oxygens go back through their fluorite sites, and the same layers end polar.", "barrier_meV_per_formula_unit": {"r²SCAN+rVV10": 67.2, "r²SCAN": 67.1, "PBEsol": 62.0, "LDA": 59.1, "HSE06": 59.8}, "polarisation_uC_per_cm2": {"r²SCAN+rVV10": 50.7, "r²SCAN": 49.3, "PBEsol": 51.3, "LDA": 53.4}, "steepest_slope_as_a_field_there_and_back_MV_per_cm": {"r²SCAN+rVV10": [14.6, 12.5], "r²SCAN": [14.3, 12.0], "PBEsol": [13.9, 12.2], "LDA": [13.4, 11.6]}, "reversed_state's_energy_meV_per_formula_unit": {"r²SCAN+rVV10": 19.6, "r²SCAN": 19.1, "PBEsol": 17.3, "LDA": 17.8}, "r²SCAN+rVV10": {"band": "It began as a straight one by the undistorted tetragonal structure, since a band by way of the relaxed tetragonal minimum was higher.", "polarisation_normal_to_the_film_uC_per_cm2": 29.9, "anions'_mean_travel_against_the_cations_A": 0.547, "effective_charge_of_an_anion_over_that_travel_e": -1.95, "images": {"charge_switched_uC_per_cm2": [0.0, 6.0, 12.4, 19.4, 26.7, 33.5, 48.9, 61.7, 71.1, 80.9, 88.6, 95.3, 101.5], "energy_meV_per_formula_unit": [0.0, 7.6, 25.6, 45.1, 56.7, 59.6, 56.7, 63.1, 67.2, 60.2, 43.2, 26.9, 19.6], "largest_force_left_eV_per_A": 0.05}}, "top": {"r²SCAN+rVV10": {"a_b_c_A": [5.206, 5.052, 5.054], "angles_deg": [88.9, 89.5, 89.1], "volume_per_cation_site_A3": 33.22, "by_element": {"Y": {"coordination": 6.7, "bond_A": 2.254, "bader_charge_e": 2.24}, "Hf": {"coordination": 6.4, "bond_A": 2.125, "bader_charge_e": 2.73}, "O": {"coordination": 3.3, "bond_A": 2.131, "bader_charge_e": -1.37}}, "mean_anion_shifts_from_fluorite_A": {"tetragonal_along_a": 0.27, "polar_along_c": -0.099, "antipolar_along_c": -0.075}, "mean_stress_in_the_plane_GPa": -2.6}, "gap_eV": {"r²SCAN+rVV10": 4.3, "HSE06": 5.42}}}, "with the layers changing roles": {"motion": "The spacer layers turn polar as the polar ones turn into spacers. Halfway is the Pbcn structure, or the tetragonal one where the antipolar shift vanishes.", "barrier_meV_per_formula_unit": {"r²SCAN+rVV10": 66.3, "r²SCAN": 66.0, "PBEsol": 61.7, "LDA": 59.2, "HSE06": 60.0}, "polarisation_uC_per_cm2": {"r²SCAN+rVV10": 51.4, "r²SCAN": 49.7, "PBEsol": 51.9, "LDA": 54.1}, "steepest_slope_as_a_field_there_and_back_MV_per_cm": {"r²SCAN+rVV10": [14.6, 11.7], "r²SCAN": [14.1, 11.4], "PBEsol": [14.0, 10.7], "LDA": [13.4, 10.5]}, "reversed_state's_energy_meV_per_formula_unit": {"r²SCAN+rVV10": 17.3, "r²SCAN": 17.3, "PBEsol": 17.9, "LDA": 19.3}, "antipolar_shift_near_halfway_A": {"r²SCAN+rVV10": 0.03, "r²SCAN": 0.03, "PBEsol": 0.03, "LDA": 0.02}, "r²SCAN+rVV10": {"polarisation_normal_to_the_film_uC_per_cm2": 30.3, "anions'_mean_travel_against_the_cations_A": 0.554, "effective_charge_of_an_anion_over_that_travel_e": -1.95, "images": {"charge_switched_uC_per_cm2": [0.0, 7.1, 14.3, 23.2, 34.6, 53.8, 70.7, 77.4, 84.5, 89.7, 94.1, 98.4, 102.9], "energy_meV_per_formula_unit": [0.0, 10.0, 31.1, 51.8, 59.6, 58.2, 66.4, 63.1, 52.2, 40.3, 29.7, 21.1, 17.3], "largest_force_left_eV_per_A": 0.06}}, "top": {"r²SCAN+rVV10": {"a_b_c_A": [5.193, 5.056, 5.054], "angles_deg": [88.8, 89.6, 89.2], "volume_per_cation_site_A3": 33.16, "by_element": {"Y": {"coordination": 6.9, "bond_A": 2.265, "bader_charge_e": 2.24}, "Hf": {"coordination": 6.4, "bond_A": 2.123, "bader_charge_e": 2.73}, "O": {"coordination": 3.3, "bond_A": 2.129, "bader_charge_e": -1.37}}, "mean_anion_shifts_from_fluorite_A": {"tetragonal_along_a": 0.269, "polar_along_c": -0.095, "antipolar_along_c": 0.09}, "mean_stress_in_the_plane_GPa": -3.3}, "gap_eV": {"r²SCAN+rVV10": 4.24, "HSE06": 5.37}}}, "across the cation planes": {"motion": "The threefold oxygens go on through a plane of cations, by the Pbcm structure. That moves charge the opposite way to the other two routes.", "barrier_meV_per_formula_unit": {"r²SCAN+rVV10": 158.9, "r²SCAN": 170.7, "PBEsol": 159.6, "LDA": 157.5, "HSE06": 185.3}, "polarisation_uC_per_cm2": {"r²SCAN+rVV10": 66.7, "r²SCAN": 67.7, "PBEsol": 66.5, "LDA": 66.4}, "steepest_slope_as_a_field_there_and_back_MV_per_cm": {"r²SCAN+rVV10": [18.3, 17.5], "r²SCAN": [18.9, 18.6], "PBEsol": [18.7, 18.0], "LDA": [19.2, 18.3]}, "reversed_state's_energy_meV_per_formula_unit": {"r²SCAN+rVV10": 6.0, "r²SCAN": 6.2, "PBEsol": 5.9, "LDA": 5.8}, "r²SCAN+rVV10": {"polarisation_normal_to_the_film_uC_per_cm2": 39.3, "anions'_mean_travel_against_the_cations_A": 0.69, "effective_charge_of_an_anion_over_that_travel_e": -2.03, "images": {"charge_switched_uC_per_cm2": [0.0, 7.1, 16.9, 30.3, 46.9, 65.3, 85.4, 102.7, 116.7, 126.6, 133.5], "energy_meV_per_formula_unit": [0.0, 9.3, 44.0, 91.2, 138.6, 158.8, 139.5, 93.1, 43.2, 13.6, 6.0], "largest_force_left_eV_per_A": 0.05}}, "top": {"r²SCAN+rVV10": {"a_b_c_A": [5.259, 4.969, 4.988], "angles_deg": [90.6, 89.6, 89.4], "volume_per_cation_site_A3": 32.58, "by_element": {"Y": {"coordination": 6.2, "bond_A": 2.265, "bader_charge_e": 2.23}, "Hf": {"coordination": 6.1, "bond_A": 2.108, "bader_charge_e": 2.71}, "O": {"coordination": 3.1, "bond_A": 2.103, "bader_charge_e": -1.36}}, "mean_anion_shifts_from_fluorite_A": {"tetragonal_along_a": 0.355, "polar_along_c": 0.607, "antipolar_along_c": 0.607}, "mean_stress_in_the_plane_GPa": -2.3}, "gap_eV": {"r²SCAN+rVV10": 3.8, "HSE06": 4.84}}}}, "easiest_uniform_route": {"r²SCAN+rVV10": "with the layers changing roles or by the tetragonal structure (within 2 meV)", "r²SCAN": "with the layers changing roles or by the tetragonal structure (within 2 meV)", "PBEsol": "with the layers changing roles or by the tetragonal structure (within 2 meV)", "LDA": "by the tetragonal structure or with the layers changing roles (within 2 meV)", "HSE06": "by the tetragonal structure or with the layers changing roles (within 2 meV)"}, "lowest_free_path_found": {"search": "PET-MAD relaxed 14 paths, towards 3 reversed states. The one that was kept, by its r²SCAN+rVV10 top, began as the route across the cation planes, taken by single rows of oxygen. It has 9 high summits in PET-MAD, of which r²SCAN+rVV10 refined 1.", "barrier_meV_per_formula_unit": {"r²SCAN+rVV10": 41.3, "r²SCAN": 35.2, "PBEsol": 33.1, "LDA": 40.1, "HSE06": 31.6}, "PET-MAD": {"deepest_well_on_the_way_under_both_polar_states_meV_per_formula_unit": 4}, "r²SCAN+rVV10": {"barrier_eV_per_cell": 1.32, "barrier_over_the_lowest_uniform_one": 0.62, "rows_of_oxygen_at_the_top": {"under a fifth of the way": 1, "on their way": 3, "over four fifths of the way": 4}}, "top": {"r²SCAN+rVV10": {"a_b_c_A": [5.179, 5.06, 5.156], "angles_deg": [87.7, 88.7, 89.3], "volume_per_cation_site_A3": 33.74, "by_element": {"Y": {"coordination": 6.3, "bond_A": 2.244, "bader_charge_e": 2.23}, "Hf": {"coordination": 6.6, "bond_A": 2.121, "bader_charge_e": 2.72}, "O": {"coordination": 3.4, "bond_A": 2.124, "bader_charge_e": -1.37}}, "mean_anion_shifts_from_fluorite_A": {"tetragonal_along_a": 0.267, "polar_along_c": 0.749, "antipolar_along_c": 0.754}, "mean_stress_in_the_plane_GPa": -1.6}, "gap_eV": {"r²SCAN+rVV10": 4.18, "HSE06": 5.28}}}, "changes": {"from": "HfO2 with Y on 6.25% of the cation sites and compensating vacancies on 1.56% of the O sites, as a (111) film at 0% biaxial strain", "the barrier to uniform reversal by the tetragonal structure, in meV per formula unit": {"r²SCAN+rVV10": -1.7, "r²SCAN": -2.1, "PBEsol": -1.8, "LDA": -1.8, "HSE06": -5.1, "methods_agree_on_the_sign": "too close to tell"}, "the barrier to uniform reversal with the layers changing roles, in meV per formula unit": {"r²SCAN+rVV10": 1.0, "r²SCAN": 1.2, "PBEsol": 0.9, "LDA": 0.5, "HSE06": -1.5, "methods_agree_on_the_sign": "too close to tell"}, "the barrier to uniform reversal across the cation planes, in meV per formula unit": {"r²SCAN+rVV10": -6.2, "r²SCAN": -5.5, "PBEsol": -5.5, "LDA": -6.5, "HSE06": -6.1, "methods_agree_on_the_sign": "yes"}, "the barrier on the lowest free path found, in meV per formula unit": {"r²SCAN": -9.0, "LDA": -9.0, "methods_agree_on_the_sign": "yes"}, "the polarisation that reverses by the tetragonal structure, in μC/cm²": {"r²SCAN+rVV10": 1.7, "r²SCAN": 1.9, "PBEsol": 1.7, "LDA": 1.7, "methods_agree_on_the_sign": "yes"}, "the polarisation that reverses across the cation planes, in μC/cm²": {"r²SCAN+rVV10": -0.8, "r²SCAN": -0.8, "PBEsol": -0.6, "LDA": -0.6, "methods_agree_on_the_sign": "yes"}}, "r²SCAN+rVV10_structure_at_the_top_with_the_layers_changing_roles": {"cell_A": [[10.384, 0.143, 0.063], [0.0, 10.111, 0.063], [0.0, 0.143, 10.107]], "fractional_positions": {"Y": "0.0008 0.9959 0.0248; 0.2416 0.5036 0.2759", "Hf": "0.0070 0.9972 0.5233; 0.9899 0.2530 0.2749; 0.9954 0.2577 0.7743; 0.0043 0.4999 0.0232; 0.0096 0.4925 0.5234; 0.9890 0.7503 0.2722; 0.9950 0.7519 0.7715; 0.2410 0.9965 0.2822; 0.2436 0.9941 0.7733; 0.2384 0.2326 0.0060; 0.2629 0.2554 0.5254; 0.2439 0.5024 0.7780; 0.2556 0.7594 0.0326; 0.2619 0.7543 0.5272; 0.5018 0.0098 0.0249; 0.5091 0.9964 0.5289; 0.5038 0.2443 0.2787; 0.4937 0.2602 0.7794; 0.5086 0.5165 0.0111; 0.5052 0.4978 0.5228; 0.4965 0.7543 0.2756; 0.4905 0.7603 0.7760; 0.7450 0.9998 0.2758; 0.7484 0.9965 0.7769; 0.7557 0.2502 0.0194; 0.7605 0.2537 0.5285; 0.7391 0.5015 0.2740; 0.7502 0.5016 0.7723; 0.7557 0.7551 0.0211; 0.7611 0.7535 0.5260", "O": "0.1566 0.1095 0.1343; 0.0862 0.1084 0.3739; 0.1673 0.1100 0.6227; 0.1094 0.1262 0.8796; 0.1077 0.3622 0.1429; 0.1385 0.3599 0.4052; 0.1095 0.3698 0.6513; 0.1419 0.3726 0.8952; 0.1485 0.6141 0.1168; 0.0883 0.6165 0.3844; 0.1625 0.6154 0.6310; 0.0896 0.6093 0.8734; 0.1122 0.8590 0.1560; 0.1474 0.8691 0.4049; 0.1062 0.8711 0.6502; 0.1459 0.8635 0.8935; 0.4002 0.1712 0.1245; 0.3429 0.1365 0.3822; 0.4192 0.1426 0.6336; 0.3520 0.1280 0.8795; 0.3989 0.3802 0.3879; 0.3566 0.3873 0.6480; 0.3890 0.3812 0.9142; 0.3999 0.6319 0.1361; 0.3481 0.6446 0.3893; 0.4149 0.6389 0.6361; 0.3471 0.6360 0.8859; 0.3555 0.8932 0.1471; 0.3997 0.8862 0.3990; 0.3583 0.8849 0.6490; 0.3941 0.8839 0.9015; 0.6465 0.1295 0.1411; 0.5944 0.1055 0.3843; 0.6665 0.1081 0.6290; 0.6016 0.1314 0.8889; 0.5728 0.3874 0.1503; 0.6485 0.3615 0.3934; 0.6059 0.3640 0.6449; 0.6428 0.3834 0.8973; 0.6502 0.6271 0.1338; 0.5891 0.6090 0.3788; 0.6626 0.6075 0.6247; 0.6036 0.6329 0.8813; 0.5990 0.8831 0.1512; 0.6476 0.8632 0.3975; 0.6091 0.8650 0.6511; 0.6395 0.8848 0.9045; 0.8936 0.1427 0.1388; 0.8400 0.1367 0.3859; 0.9176 0.1418 0.6309; 0.8482 0.1335 0.8816; 0.8419 0.3861 0.1441; 0.8942 0.3857 0.3973; 0.8581 0.3835 0.6493; 0.8945 0.3774 0.8993; 0.9028 0.6365 0.1304; 0.8354 0.6394 0.3771; 0.9115 0.6372 0.6292; 0.8453 0.6304 0.8842; 0.8476 0.8776 0.1512; 0.8977 0.8824 0.3981; 0.8564 0.8857 0.6453; 0.8871 0.8719 0.8918"}}, "run_times": ["tighter r²SCAN+rVV10 relaxations of the phases in our DFT code, 5 runs (95 atoms): 65 to 303 s each on 8 vCPUs (AMD EPYC 9755, Intel Xeon, Intel Xeon 6975P-C).", "one route's r²SCAN+rVV10 relaxations and elastic bands in our DFT code, with starts and steps from PET-MAD, 4 runs (95 atoms): 774 to 1,441 s each on 8 vCPUs (AMD EPYC 9755, Intel Xeon 6975P-C).", "a search for paths with PET-MAD, and its r²SCAN+rVV10 saddles in our DFT code, 2 runs (95 atoms): 837 to 1,341 s each on 16 vCPUs (Intel Xeon 6975P-C).", "r²SCAN+rVV10 single points in our DFT code, with a search for lower electronic states and Bader charges (95 atoms): 2,264 s on 8 vCPUs (AMD EPYC 9755).", "the phases, bands and saddle relaxed again in r²SCAN, in our DFT code, with steps from PET-MAD (95 atoms): 2,474 s on 8 vCPUs (AMD EPYC 9755).", "tighter r²SCAN relaxations of the phases in our DFT code (95 atoms): 249 s on 8 vCPUs (AMD EPYC 9755).", "r²SCAN single points in our DFT code, with a search for lower electronic states (95 atoms): 745 s on 8 vCPUs (AMD EPYC 9755).", "the phases, bands and saddle relaxed again in PBEsol, in our DFT code, with steps from PET-MAD (95 atoms): 1,283 s on 8 vCPUs (AMD EPYC 9755).", "tighter PBEsol relaxations of the phases in our DFT code (95 atoms): 225 s on 8 vCPUs (AMD EPYC 9755).", "PBEsol single points in our DFT code, with a search for lower electronic states (95 atoms): 244 s on 8 vCPUs (AMD EPYC 9755).", "the phases, bands and saddle relaxed again in LDA, in our DFT code, with steps from PET-MAD (95 atoms): 1,991 s on 8 vCPUs (AMD EPYC 9755).", "tighter LDA relaxations of the phases in our DFT code (95 atoms): 190 s on 8 vCPUs (AMD EPYC 9755).", "LDA single points in our DFT code, with a search for lower electronic states (95 atoms): 222 s on 8 vCPUs (AMD EPYC 9755).", "HSE06 single points in our DFT code, with a search for lower electronic states (95 atoms): 69 s on one H100.", "r²SCAN+rVV10 single points in our DFT code, with a search for lower electronic states and Berry phases (95 atoms): 2,807 s on 8 vCPUs (Intel Xeon 6975P-C).", "r²SCAN single points in our DFT code, with a search for lower electronic states and Berry phases (95 atoms): 2,689 s on 8 vCPUs (AMD EPYC 9755).", "PBEsol single points in our DFT code, with a search for lower electronic states and Berry phases (95 atoms): 809 s on 8 vCPUs (AMD EPYC 9755).", "LDA single points in our DFT code, with a search for lower electronic states and Berry phases (95 atoms): 796 s on 8 vCPUs (AMD EPYC 9755)."]}